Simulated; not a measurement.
{"property": "segregation of a dopant, solute or vacancy to a planar fault", "host": "Ru", "host_structure": "hcp", "fault": "I2 stacking fault on (0 0 0 1)", "guest": "Se on a site of Ru", "series": ["Guests on sites of Ru at the I2 stacking fault on (0 0 0 1) in hcp Ru"], "definition": "A segregation energy is that of the cell with the guest at a site, less that with it at the reference, 11.8 Å from the fault's middle. A negative one means that the fault binds the guest.", "method": "r²SCAN, with plane waves and PAW, in a fixed periodic cell of 144 sites, in which the faults lie 26 Å apart and the guest 9.4 Å from its images. The learned potential PET-MAD, which knows no charge, relaxed 15 starts, with the guest or its neighbours pushed off each site. r²SCAN relaxed every atom, from each ideal site, keeping each start's symmetry. The plane waves faded out smoothly about a cutoff of 450 eV, with Gaussian smearing of 0.2 eV, and energies are taken to zero width. It was relaxed on 4×4×1 k-points, and its energy is on 7×7×2. The DFT code's search for lower electronic states ran on each final structure, on the coarser mesh, and included magnetic ones. PBEsol and RPBE repeated the main sites as single points on r²SCAN's structures, at 360 and 360 eV. The structures were scaled by 0.996 for PBEsol and 1.011 for RPBE, which brings the pure host to that functional's own volume. There is no spin–orbit coupling, and no vibration or temperature. Neighbours are listed out to 3.22 Å, or to 1.22 times the nearest one's distance if that is more.", "known_errors": "No segregation energy has been checked directly. The changes that they imply in an intrinsic fault's energy missed their check against four measured alloys of Cu and Ag, with 5 to 10% of solute: all fell, as measured, but the median error was 75% (8 mJ/m²), and the three of Cu fell too far. Wider or longer cells, or denser k-meshes, moved the energies of ten substitutional solutes in nonmagnetic elemental metals by 0.005 eV (5%) on average, and at most by 0.02. Larger cells weren't tried in compounds. A search with three times the starts and no symmetry changed one of 13 cases drawn at random, none of them an interstitial, by over 0.01 eV. That was Ni in TiN, by 0.06, which can leave its site in several directions. A metal's expansion is an estimate, corrected by the finer mesh's stress and a guessed stiffness, and can differ by 0.05 Å from its relaxed structure's.", "doubts": ["Some of these results are doubtful; see the notes after them."], "segregation_energy_on_the_site_nearest_the_fault's_middle_eV": {"r2SCAN": -0.775, "PBEsol": -0.691, "RPBE": -0.688}, "sites": [{"height_ang": -1.11, "segregation_energy_eV": {"r2SCAN": -0.775, "PBEsol": -0.691, "RPBE": -0.688}, "r2SCAN": {"without_the_guest": {"stacking": "cubic", "neighbours_ang": "3 Ru at 2.643, 6 Ru at 2.704, 3 Ru at 2.720", "bader_charge_e": -0.01}, "neighbours_ang": "1 Ru at 2.687, 2 Ru at 2.696, 2 Ru at 2.748, 1 Ru at 2.765, 2 Ru at 2.793, 4 Ru at 2.801", "move_off_the_site_ang": 0.04, "bader_charge_e": -0.38, "segregation_on_the_coarser_mesh_eV": -0.718}}, {"height_ang": -3.25, "segregation_energy_eV": {"r2SCAN": -0.281, "PBEsol": -0.26, "RPBE": -0.253}, "r2SCAN": {"without_the_guest": {"stacking": "hexagonal", "neighbours_ang": "3 Ru at 2.627, 3 Ru at 2.643, 6 Ru at 2.704", "bader_charge_e": 0.01}, "neighbours_ang": "1 Ru at 2.686, 2 Ru at 2.695, 3 Ru at 2.713, 4 Ru at 2.740, 2 Ru at 2.747", "move_off_the_site_ang": 0.06, "bader_charge_e": -0.34, "segregation_on_the_coarser_mesh_eV": -0.271}}, {"height_ang": -5.36, "segregation_energy_eV": {"r2SCAN": 0.026}, "r2SCAN": {"without_the_guest": {"stacking": "hexagonal", "neighbours_ang": "3 Ru at 2.627, 3 Ru at 2.648, 6 Ru at 2.704", "bader_charge_e": 0.0}, "neighbours_ang": "2 Ru at 2.664, 3 Ru at 2.672, 1 Ru at 2.679, 2 Ru at 2.738, 2 Ru at 2.753, 2 Ru at 2.764", "move_off_the_site_ang": 0.02, "bader_charge_e": -0.33, "segregation_on_the_coarser_mesh_eV": 0.028}}, {"height_ang": -9.63, "segregation_energy_eV": {"r2SCAN": -0.031}, "r2SCAN": {"without_the_guest": {"stacking": "hexagonal", "neighbours_ang": "6 Ru at 2.643, 6 Ru at 2.704", "bader_charge_e": 0.0}, "neighbours_ang": "3 Ru at 2.674, 3 Ru at 2.685, 2 Ru at 2.743, 2 Ru at 2.754, 2 Ru at 2.761", "move_off_the_site_ang": 0.01, "bader_charge_e": -0.34, "segregation_on_the_coarser_mesh_eV": -0.039}}, {"height_ang": -11.76, "role": "the reference", "stands_at_eV": 0.0, "r2SCAN": {"without_the_guest": {"stacking": "hexagonal", "neighbours_ang": "6 Ru at 2.641, 6 Ru at 2.704", "bader_charge_e": 0.0}, "neighbours_ang": "3 Ru at 2.656, 3 Ru at 2.697, 2 Ru at 2.739, 2 Ru at 2.752, 2 Ru at 2.764", "move_off_the_site_ang": 0.03, "bader_charge_e": -0.34}}], "change_in_the_fault's_energy_for_each_percent_of_those_sites_mJ_per_m2": {"about": "It's an estimate for dilute guests spread at random, with no segregation. One part sums the energies on the 6 atomic planes of Ru nearest the fault, and is uncertain by about 4.7, from the reference alone. The other is from the fault's own stress, as each per cent changes the lattice by +0.065%, taken as alike along all axes.", "r2SCAN": -49.8, "its_parts": {"from_the_sites": -52.1}}, "relaxation_volume_at_the_reference_from_the_cell's_pressure_r2SCAN_ang3": 2.6, "clean_fault_r2SCAN": {"energy_mJ_per_m2": 661, "expansion_along_the_normal_ang": 0.08, "volume_for_each_site_ang3": 13.54}, "perfect_crystal_r2SCAN": {"space_group": "P6_3/mmc (194)", "unstrained_cell_to_which_the_indices_refer": {"a_ang": 2.704, "b_ang": 2.704, "c_ang": 4.263, "alpha": 90.0, "beta": 90.0, "gamma": 120.0}, "bulk_modulus_at_fixed_shape_and_sites_GPa": 338}, "structures_r2SCAN": {"about": "The atoms are those nearest the guest, in Å from it, with z along the fault's normal.", "cell_ang": [[8.113, -4.684, 0.0], [0.0, 9.368, 0.0], [-1.352, -0.781, 25.654]], "at_a_height_of_-1.11_ang": ["Se 0.000 0.000 0.000", "Ru -1.352 -0.781 -2.187", "Ru 0.004 1.573 -2.190", "Ru 1.364 -0.783 -2.190", "Ru 0.012 -1.610 2.227", "Ru -1.388 0.815 2.227", "Ru 1.413 0.816 2.232", "Ru 1.386 2.425 -0.025", "Ru 2.793 -0.012 -0.025", "Ru 1.407 -2.420 -0.026", "Ru -1.393 2.428 -0.026", "Ru -1.411 -2.421 -0.026", "Ru -2.803 -0.012 -0.026", "Ru -2.679 -1.547 2.179", "Ru 0.006 -3.108 -2.167", "Ru -2.689 1.559 -2.167", "Ru 2.701 1.559 -2.169", "Ru 2.701 -1.548 2.179", "Ru 0.010 3.113 2.179", "Ru 0.005 0.003 -4.289", "Ru -1.347 -0.778 4.330", "Ru 0.005 1.564 4.332", "Ru 1.357 -0.778 4.332", "Ru -1.321 -3.886 2.196", "Ru -4.026 0.799 2.196", "Ru 1.345 -3.889 2.193", "Ru -2.695 3.109 2.193", "Ru -1.346 3.909 -2.186", "Ru 2.713 -3.120 -2.186", "Ru 4.052 2.340 -0.047"], "at_the_reference": ["Se 0.000 0.000 0.000", "Ru 0.011 -1.576 2.137", "Ru -1.359 0.798 2.137", "Ru 1.378 0.795 2.130", "Ru 0.009 -1.572 -2.191", "Ru -1.356 0.794 -2.191", "Ru 1.372 0.792 -2.187", "Ru -1.374 -2.369 -0.028", "Ru -2.738 -0.005 -0.028", "Ru 1.399 -2.370 -0.028", "Ru -1.353 2.396 -0.028", "Ru 1.377 2.396 -0.029", "Ru 2.764 -0.006 -0.029", "Ru -2.696 -1.557 2.107", "Ru 2.715 -1.557 2.107", "Ru 0.009 3.130 2.107", "Ru -2.697 -1.557 -2.163", "Ru 2.710 -1.557 -2.163", "Ru 0.006 3.126 -2.163", "Ru 0.011 0.006 4.224", "Ru 0.008 0.004 -4.276", "Ru -1.341 -3.901 2.112", "Ru -4.049 0.789 2.112", "Ru 1.360 -3.902 2.113", "Ru -2.699 3.129 2.113", "Ru 1.360 -3.904 -2.168", "Ru -2.701 3.130 -2.168", "Ru 0.011 -4.672 -0.029", "Ru -4.040 2.346 -0.029", "Ru 2.716 3.129 -2.168"]}, "notes_on_the_results": {"doubts": ["The two farthest sites differ by 0.031 eV, or 4% of the largest energy near the fault, so the reference is that uncertain."]}, "run_times": ["r²SCAN relaxation of the perfect crystal, in the DFT code (2 atoms): 19 s on 8 vCPUs (AMD EPYC).", "r²SCAN relaxation of a fault, with single points of it and of the perfect crystal, in the DFT code (12 atoms): 246 s on 16 vCPUs (AMD EPYC).", "a search of a guest's sites and forms on the learned potential PET-MAD (144 atoms): 49 s on 16 vCPUs (Intel Xeon).", "r²SCAN runs of the wide cell without a guest, in the DFT code, 2 runs (144 atoms): 164 to 395 s each on 16 vCPUs (AMD EPYC).", "r²SCAN relaxation and single point of a guest at one site, in the DFT code, 5 runs (144 atoms): 2,183 to 3,344 s each on 16 vCPUs (AMD EPYC).", "PBEsol search for the perfect crystal's volume, in the DFT code (2 atoms): 7 s on 8 vCPUs (AMD EPYC).", "PBEsol single points on r²SCAN's structures, in the DFT code, 3 runs (144 atoms): 798 to 832 s each on 16 vCPUs (AMD EPYC).", "RPBE search for the perfect crystal's volume, in the DFT code (2 atoms): 9 s on 8 vCPUs (AMD EPYC).", "RPBE single points on r²SCAN's structures, in the DFT code, 3 runs (144 atoms): 875 to 1,016 s each on 16 vCPUs (AMD EPYC)."]}